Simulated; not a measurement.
{"formula": "V2P", "space_group": "Pnma", "property": "optical response and colour of a metal", "method": {"name": "r²SCAN", "program": "dft", "known_error": "In our tests on 21 metals, its reflectance near 633 nm missed the measured one by 4 percentage points in the median, but by 19 to 28 in copper, TiN and AuAl₂, and in an earlier test by 38 in VN."}, "notes": ["The spectrum is that of independent particles, without local fields or spin–orbit coupling. The free electrons' damping isn't calculated, but taken as 0.1 eV. The transitions between bands are smeared by 0.1 eV, and their lifetimes, which would smooth peaks and dips, are left out.", "A reflectance is a flat surface's at normal incidence, and the colour is that of its mirror reflection in daylight. They and ε are means over polarisations. The film is free-standing and has that mean ε, and the sunlight is AM1.5G. The sphere is far smaller than the wavelength, and a value for a range is a mean over photon energy.", "The lowest plasmon is taken as the first energy at which ε₁ rises through zero with an ε₂ under 2, or under 5 if that zero is sharp. The strongest peak of energy loss can lie far higher. Over 8 eV ε₁ often grazes zero, so the plasmon can be many eV wide, and another zero could have counted. Its energy hasn't been tested against measurement."], "caution": "The crystal's structure or ground state is in some doubt; see the notes after the results.", "structure": {"cell": {"a": 6.127, "b": 3.264, "c": 7.527}, "sites": [["V", "4c", 0.0424, 0.25, 0.168], ["V", "4c", 0.1393, 0.25, 0.5584], ["P", "4c", 0.251, 0.25, 0.8581]], "relaxed_in": "r²SCAN", "starting_structure": "a calculated one from the Materials Project"}, "values": {"unscreened_plasma_energy_of_free_electrons_eV": 3.7, "least_unscreened_plasma_energy_over_polarisations_eV": 3.52, "polarisation_of_plasmon_and_onset": "along a", "lowest_plasmon_eV": 22.57, "interband_onset_eV": null, "reflectance_percent": {"450 nm": 55, "550 nm": 55, "633 nm": 58, "650 nm": 58}, "permittivity_at_633_nm": {"ε1": -2.2, "ε2": 24}, "interband_ε2": {"0.5 eV": 98, "0.75 eV": 61, "1 eV": 46, "1.25 eV": 33, "1.5 eV": 28, "2 eV": 23, "3 eV": 16, "5 eV": 7.7}, "plasmonic_quality_−ε1/ε2_at_633_nm": 0.09, "colour_CIELAB": {"L*": 79, "a*": 2, "b*": 1, "C*": 2}, "sunlight_absorbed_by_an_opaque_piece_percent": 38, "daylight_through_a_10_nm_film_percent": 21, "width_of_hyperbolic_range_eV": 0.0, "absorption_of_a_small_sphere_in_water_um2_per_um3": {"400 to 700 nm": 13, "700 to 1350 nm": 4.6}, "mean_interband_ε2_from_800_to_2500_nm": 49}, "ground_state": {"method": "r²SCAN", "program": "dft", "energy_above_hull_meV_per_atom": 0, "magnetic_order": "none"}, "notes_on_the_results": {"notes": ["The free electrons' plasma energy is 3.70 eV (4.0 along a, 3.5 along b and 3.5 along c). The plasmon is given for light polarised along a, where the crystal conducts best. That polarisation's ε₁ first rises through zero at 1.69 eV, but with an ε₂ of 22 that is too damped to count as a plasmon. The lowest zero that is sharp, or has little loss, is the plasmon at 22.57 eV.", "Up to 8 eV, the mean ε₂ of the transitions between bands has a local peak of 12 at 5.9 eV. For light polarised along a, the ε₂ of the transitions between bands is already over 1 at 0.3 eV, the lowest energy that is looked at, so no onset is given. A clear window, in which it stays under 1 just above the plasmon, is looked for only where the plasmon lies under 5 eV.", "At 633 nm, depending on the polarisation, it reflects 58% along a, 59% along b and 57% along c, a contrast of 3 points by the unrounded values.", "Between 0.5 and 5 eV, a small sphere of it in water absorbs with its most prominent peak at 4.24 eV, where its cross-section for each volume is 50 μm² per μm³ and ε is −0.12 + 6.9i for the polarisation that absorbs most. The sphere's plasmon needs ε₁ near −3.5 and a small ε₂.", "From 4.20 eV to 4.64 eV, ε₁ is negative for one polarisation and positive for another, and that is the widest of several such stretches. But to count as hyperbolic it has to be larger in size than ε₂ in both, and no such range is 0.05 eV wide. Within that stretch it comes nearest at 4.29 eV, where ε is 0.45 + 7.9i along a, −0.45 + 8.5i along b and 0.06 + 6.7i along c.", "The remaining notes are on the crystal's structure and ground state.", "Learned potentials relaxed some other structures of this formula and put them higher, and DFT didn't calculate them, so one may still be lower."]}, "run_times": {"this_property": ["r²SCAN single point with independent-particle optics (12 atoms, 360 k-points, 89 empty bands): 21 min on 4 vCPUs (AMD EPYC)."]}}